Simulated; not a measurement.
{"formula": "PdPt5Sb2", "space_group": "Pbam", "property": "optical response and colour of a metal", "method": {"name": "r²SCAN", "program": "dft", "known_error": "In our tests on 21 metals, its reflectance near 633 nm missed the measured one by 4 percentage points in the median, but by 19 to 28 in copper, TiN and AuAl₂, and in an earlier test by 38 in VN."}, "notes": ["The spectrum is that of independent particles, without local fields or spin–orbit coupling. The free electrons' damping isn't calculated, but taken as 0.1 eV. The transitions between bands are smeared by 0.1 eV, and their lifetimes, which would smooth peaks and dips, are left out.", "A reflectance is a flat surface's at normal incidence, and the colour is that of its mirror reflection in daylight. They and ε are means over polarisations. The film is free-standing and has that mean ε, and the sunlight is AM1.5G. The sphere is far smaller than the wavelength, and a value for a range is a mean over photon energy.", "The lowest plasmon is taken as the first energy at which ε₁ rises through zero with an ε₂ under 2, or under 5 if that zero is sharp. The strongest peak of energy loss can lie far higher. Over 8 eV ε₁ often grazes zero, so the plasmon can be many eV wide, and another zero could have counted. Its energy hasn't been tested against measurement."], "structure": {"cell": {"a": 5.427, "b": 13.879, "c": 3.64}, "sites": [["Pd", "2a", 0, 0, 0], ["Pt", "2c", 0, 0.5, 0], ["Pt", "4g", 0.0598, 0.2662, 0], ["Pt", "4h", 0.2286, 0.1312, 0.5], ["Sb", "4h", 0.2451, 0.3843, 0.5]], "relaxed_in": "r²SCAN", "starting_structure": "a calculated one from the Alexandria database"}, "values": {"unscreened_plasma_energy_of_free_electrons_eV": 3.7, "least_unscreened_plasma_energy_over_polarisations_eV": 3.48, "polarisation_of_plasmon_and_onset": "along a", "lowest_plasmon_eV": 14.38, "interband_onset_eV": null, "reflectance_percent": {"450 nm": 58, "550 nm": 60, "633 nm": 58, "650 nm": 58}, "permittivity_at_633_nm": {"ε1": 5.3, "ε2": 31}, "interband_ε2": {"0.5 eV": 58, "0.75 eV": 36, "1 eV": 28, "1.25 eV": 29, "1.5 eV": 32, "2 eV": 31, "3 eV": 17, "5 eV": 9.2}, "colour_CIELAB": {"L*": 82, "a*": -2, "b*": 1, "C*": 2}, "sunlight_absorbed_by_an_opaque_piece_percent": 41, "daylight_through_a_10_nm_film_percent": 14, "width_of_hyperbolic_range_eV": 0.0, "absorption_of_a_small_sphere_in_water_um2_per_um3": {"400 to 700 nm": 11, "700 to 1350 nm": 4.0}, "mean_interband_ε2_from_800_to_2500_nm": 34}, "ground_state": {"method": "r²SCAN", "program": "dft", "energy_above_hull_meV_per_atom": 101, "magnetic_order": "none"}, "notes_on_the_results": {"notes": ["The free electrons' plasma energy is 3.70 eV (4.1 along a, 3.5 along b and 3.5 along c). The plasmon is given for light polarised along a, where the crystal conducts best. That polarisation's ε₁ first rises through zero at 1.10 eV, but with an ε₂ of 34 that is too damped to count as a plasmon. The lowest zero that is sharp, or has little loss, is the plasmon at 14.38 eV.", "For light polarised along a, the ε₂ of the transitions between bands is already over 1 at 0.3 eV, the lowest energy that is looked at, so no onset is given. A clear window, in which it stays under 1 just above the plasmon, is looked for only where the plasmon lies under 5 eV.", "The absorption of a small sphere of it in water has no strong, clear peak between 0.5 and 5 eV, but rises to 55 μm² per μm³ by 5 eV. The sphere's plasmon needs ε₁ near −3.5 and a small ε₂.", "From 0.83 eV to 1.09 eV, ε₁ is negative for one polarisation and positive for another. But to count as hyperbolic it has to be larger in size than ε₂ in both, and no such range is 0.05 eV wide. Within that stretch it comes nearest at 0.96 eV, where ε is −5.0 + 41i along a, 2.8 + 29i along b and 7.5 + 23i along c."]}, "run_times": {"this_property": ["r²SCAN single point with independent-particle optics (16 atoms, 216 k-points, 108-point k-mesh for the optics, 281 bands, k·p interpolation between the k-points): 10 min on 4 vCPUs (Intel Xeon)."]}}